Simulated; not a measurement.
{"formula": "CrTe", "space_group": "P6_3/mmc", "property": "surface energy and work function", "of": {"face": "(1 0 -1 0)", "termination": "Te, with 2 Cr at 1.19 Å beneath it as cut"}, "method": {"name": "r²SCAN on a slab", "program": "dft", "known_error": "In our r²SCAN tests on four faces of Fe and Ni, work functions were 0.25 to 1.0 eV too low, and Fe's mean surface energy matched measurement; other magnets' are untested."}, "notes": ["The slab was started in the crystal's magnetic order, and no other was tried at the face.", "The surface stress is rough: in our test on one face of a metal, it went from 0.8 to 1.9 N/m with the mesh and the thickness.", "The moments are sizes, for each element's outermost atoms, however deep those lie. Each is within a sphere whose radius is about 0.4 of its atom's shortest bond, so a change in that bond at the face changes the value by that alone.", "The cut breaks 15.1 Cr–Te (2.88 Å) bonds per nm², for the two new faces together.", "The slab is bare and stoichiometric. A learned potential (PET-OMat) chose its cut and starting positions, from which r²SCAN relaxed it. A reconstruction may have been missed, and no other thickness was tried.", "The values leave out spin–orbit coupling.", "The remaining notes are on the crystal's structure and ground state.", "r²SCAN can give a metal moments that are too large, or that the real one lacks, and can choose the wrong order.", "r²SCAN's large moments on Cr made several metals' volumes over 5% too large in our tests.", "r²SCAN puts the magnetic metals Cr, Fe and Co too low in energy beside many of their compounds, so this crystal's energy above the hull may be too high."], "structure": {"cell": {"a": 4.127, "c": 6.44}, "sites": [["Cr", "2a", 0, 0, 0], ["Te", "2c", "1/3", "2/3", 0.25]], "relaxed_in": "r²SCAN", "starting_structure": "a calculated one from the Materials Project", "slab": {"atoms": 16, "thickness_A": 14.3, "surface_cell": {"a": 4.13, "b": 6.44, "gamma": 90.0}}}, "values": {"surface_energy_J_per_m2": 0.47, "work_function_eV": 4.7, "tensile_surface_stress_averaged_over_directions_N_per_m": 1.5, "outer_atoms_move_out_from_slab_middle_A": {"Te": 0.0}, "moment_within_spheres_of_topmost_atoms_μB": {"Cr": 3.86}, "their_moment_within_spheres_in_the_crystal_μB": {"Cr": 3.86}}, "ground_state": {"method": "r²SCAN", "program": "dft", "energy_above_hull_meV_per_atom": 29, "magnetic_order": "ferromagnetic"}, "notes_on_the_results": {"notes": ["The remaining notes are on the crystal's structure and ground state.", "The crystal's relaxation began in space group Pnma with 8 atoms in the primitive cell, and ended within 0.03 Å of the higher symmetry of space group P6_3/mmc."]}, "run_times": {"this_property": ["The learned potential PET-OMat, first guess at the structure, which DFT may not use (8 atoms): 7 s on 4 vCPUs (Intel Xeon).", "The learned potential PET-OMat, screening and relaxations of candidate slabs, 3 runs (at most 96 atoms): from 28 s (1 face) to 3.2 min (13 faces) on 16 vCPUs (AMD EPYC), summing to 4.4 min.", "r²SCAN relaxation in a fixed cell, 3 runs (spin-polarised, cell with vacuum, 4 steps): from 20 s (16 atoms, 54 k-points) to 72 s (24 atoms, 36 k-points) on 16 vCPUs, summing to 2.1 min.", "r²SCAN single point, 6 runs (spin-polarised): from 34 s (8 atoms, 1,176 k-points) to 2.4 min (24 atoms, 84 k-points, cell with vacuum) on 16 vCPUs, summing to 7.3 min.", "Together these used 3.7 vCPU-hours.", "These runs were for 3 cuts of its faces together."]}}